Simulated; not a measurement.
{"formula": "BiSc3Te2", "space_group": "I4/mmm", "property": "phonon-limited electrical resistivity", "method": {"name": "Harmonic phonons and their coupling to the electrons by linear response in r²SCAN, without spin–orbit coupling, and then the Boltzmann equation, whose result our own script scales to the converged plasma energy", "program": "dft", "known_error": "In our tests it gave 0.35 to 1.6 times the measured resistivities of 37 compounds, and typically 0.85 times."}, "notes": ["The mesh of phonons stands for a supercell 17 Å wide. The electrons' smearing of 0.4 eV, with which the phonons were calculated, can hide a weak charge-density wave. For the sums over the Fermi surface, the phonons and their coupling were interpolated onto a much denser mesh.", "The resistivity that is given without an axis is the inverse of the conductivity's mean over directions, the mean free path is a mean too, and the plasma energy a root mean square.", "Spin fluctuations are left out, and if they are strong here they would add to the resistivity. Spin–orbit coupling is left out, which may matter with Bi.", "In our tests on 20 superconductors, λ in r²SCAN was typically 1.5 times the value inferred from experiment."], "structure": {"cell": {"a": 4.175, "c": 17.689}, "sites": [["Bi", "2a", 0, 0, 0], ["Sc", "2b", 0, 0, 0.5], ["Sc", "4e", 0, 0, 0.1669], ["Te", "4e", 0, 0, 0.3329]], "relaxed_in": "r²SCAN+rVV10", "starting_structure": "a calculated one from the Alexandria database"}, "values": {"resistivity_300K_microohm_cm": 47, "resistivity_by_axis_300K_microohm_cm": {"a": 53, "c": 39}, "resistivity_rise_300K_percent_per_K": 0.35, "resistivity_77K_microohm_cm": 9.1, "resistivity_of_8nm_wire_along_best_of_three_axes_300K_microohm_cm": 48, "current_weighted_mean_free_path_300K_nm": 3.3, "drude_lifetime_300K_fs": 5.5, "electronic_thermal_conductivity_by_wiedemann_franz_300K_W_per_m_K": 16, "plasma_energy_eV": 4.3, "plasma_energy_by_axis_eV": {"a": 4.3, "c": 4.3}, "root_mean_square_fermi_speed_1e6_m_per_s": 0.54, "states_of_both_spins_at_fermi_level_per_eV_per_atom": 0.64, "electron_phonon_coupling_lambda": 0.56, "transport_electron_phonon_coupling": 0.81, "phonon_energy_below_which_half_of_the_transport_coupling_lies_meV": 11, "phonon_energy_below_which_half_of_the_resistivity_at_77K_lies_meV": 10}, "ground_state": {"method": "r²SCAN+rVV10", "program": "dft", "energy_above_hull_meV_per_atom": 52, "magnetic_order": "none"}, "notes_on_the_results": {"notes": ["The values aren't for the structure given, but for the one to which it relaxes again in r²SCAN without dispersion forces, where its volume is 1.3% larger.", "In μΩ cm, the resistivity is 1207 times the transport coupling, λ_tr, over the square of the plasma energy in eV, times 0.98 for how fully 300 K excites the phonons, and times 0.92 for the rest: the current favours the states that scatter least, and the bands change within kT of the Fermi level. The rise with temperature and the value at 77 K are by Ziman's formula, which at 77 K lay 10 to 80% above the full Boltzmann equation in our tests.", "The wire is a square one along c, the best of three directions at right angles, whose walls scatter every electron diffusely. Wires in other directions may differ: in our two tests on cubic metals, they gave up to 7% more in NiAl, and about twice as much in ReO₃.", "The mean free path isn't scaled to the converged plasma energy, and its convergence with the mesh for the Fermi surface wasn't checked. With an eighth of the points on the mesh for the Fermi surface, the resistivity comes out 4% lower, and changes by up to 6% along single directions, and the wire's differs by 5%. That is usually mostly the coarser mesh's own error, and no error bar. The full mesh's density of states is within 3% of the converged one. There were 2 runs, in which the phonons' mesh, the k-points and the Fermi surface's mesh stood for supercells of the following widths. At 13, 38 and 101 Å, the softest phonons depended much on their interpolation, and λ was 0.56. The run at 17, 35 and 104 Å gave this result. The phonons were calculated directly at none of the wavevectors that would double the primitive cell, so an instability there could be missed."]}, "run_times": {"this_property": ["r²SCAN single point, 2 runs (6 atoms): 6 s (64 k-points) and 16 s (576 k-points) on 4 vCPUs (Intel Xeon).", "r²SCAN relaxation (6 atoms, 243 k-points, 5 steps): 17 s on 4 vCPUs (Intel Xeon).", "r²SCAN DFPT electron–phonon coupling with its ground state, Boltzmann resistivity and Eliashberg equations (6 atoms, 243 k-points, 9-point q-mesh, 4,608-point fine k- and q-mesh): 50 min on 16 vCPUs (Intel Xeon).", "r²SCAN DFPT electron–phonon coupling with its ground state, Boltzmann resistivity and Eliashberg equations (6 atoms, 200 k-points, 25-point q-mesh, 5,400-point fine k- and q-mesh): 11 min on 60 vCPUs (Intel Xeon).", "Together these used 24 vCPU-hours."]}}